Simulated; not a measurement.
{"property": "hyperfine couplings of a paramagnetic defect, as ESR and ENDOR would see them", "host": "α-quartz SiO₂", "formula": "SiO2", "defect": "Tc on a site of Si", "symbol": "Tc_Si", "charge": 0, "spin_S": "1/2", "method": "Every coupling is calculated by DFT, and not measured, in the plane-wave PAW program VASP 6.6.1 (a patched build), with the tensors as in Szász, Hornos, Marsman and Gali (Phys. Rev. B 88, 075202). Each is under its method's name: the screened hybrid HSE06; DD-PBE0, an unscreened hybrid with a share of 1/ε∞ = 0.417 of exact exchange (with ε∞ from r²SCAN in our DFT code); the meta-GGA r²SCAN; or the GGA PBEsol. With less exact exchange a trapped carrier tends to spread further. The cell has 144 sites, on r²SCAN's lattice from our DFT code, with the Γ point alone, a cutoff of 400 eV and the PAW files O, Si_GW and Tc_sv_GW. The starting structure and the spin came from an earlier search over sites, shapes and spins, in r²SCAN and HSE06 in our DFT code. HSE06 relaxed it at that spin, aiming at forces under 0.05 eV/Å. Each method was then made self-consistent at that one structure and spin, from HSE06's orbitals. The contact term includes VASP's perturbative term for the core's polarisation at O and Tc, which VASP finds with a GGA's potential in every method. It leaves out the frozen core's polarisation at Si. The calculation is scalar-relativistic, with no spin–orbit coupling, and so has no g shift and no orbital term. It has no vibrations either. Nuclear spins, moments and abundances are from EasySpin's table, after Stone (IAEA INDC(NDS)-0658 and 0650).", "lab_check": "For transition-metal guests' own nuclei, the method missed its check against 28 measured couplings: HSE06's median error in a coupling's size was 39%, with 8 within 30%. DD-PBE0's was 39%, r²SCAN's 51% and PBEsol's 48%. Even the 16 d³ and d⁵ ions of V to Fe, which have little orbital moment, were all too small in size in HSE06, by 30 to 57%. The 5 d⁷ and d⁸ ions of Co, Ni and Cu, whose orbital term is left out, were all too large, by 15 to 216%. For nuclei other than transition-metal guests' own, the method passed its check against 73 measured couplings of 45 centres: HSE06's median error in a coupling's size was 7%, with 65 within 30%. DD-PBE0's was 7%, r²SCAN's 10% and PBEsol's 19%. HSE06's median error in 16 measured quadrupole couplings' sizes was 8%, and 58 of 71 centres had the point group of their source's model. Signs weren't checked, and many of the measured values were read from abstracts or from others' tables. Another 8 measured centres have no finished calculation.", "known_error": "In tests in HSE06 on a few centres, the largest coupling of the atom with the most spin changed by up to 7% in a cell twice as large (5 centres, in SiC, AlN, Si₃N₄ and HfO₂), by up to 3% with a higher cutoff and finer grids (9 centres), and by under 1% when relaxed further (10). In the first two of those tests, weaker couplings changed by up to 11% and 6%. All of those were at the Γ point. For five more centres in smaller cells of InGaZnO₄, In₂O₃ and ZnO, three of them at a mean-value point, the higher cutoff and finer grids changed none by over 4%. In narrower gaps the spin reaches further, and the errors are larger: for Se⁺ in Si, in PBEsol, 512 sites on a mesh changed the nearest Si's coupling by about 20%, and a weaker one by over a factor of two. Each PAW file was tested on a few small radicals or free ions, against all-electron X2C in PySCF in the same functional, with the coupling's operator by our own code. Each isotope below has VASP's error in a for the worst test with s-like spin, and for the worst with pure p or d spin, whose a comes from polarisation alone, where there was such a test. Those errors are percentages of the all-electron HSE06 value, and a positive one lies on the side away from zero. With p or d spin, much of r²SCAN's and PBEsol's difference from HSE06 in a is this error in the core's treatment, so b and the atoms' spins compare the functionals more fairly. The field gradients weren't tested in that way. Quadrupole couplings of B, Zn, Ga, Ge and In may be somewhat off. Searching 47 defects again, with three times the random moves, found a state that was over 0.1 eV lower at 5 of their 154 stable charges (3%), all in oxides.", "definitions": "Couplings are for H = S·A·I, with the state's whole spin S, and include the sign of the isotope's magnetic moment. The isotropic part a is the contact term. The axial part b is half of the dipolar principal value of largest size, so an axial tensor has a + 2b along its axis and a − b across it. At g = 2, 28.0 MHz splits a line by 1 mT. Vzz is the electric field gradient's principal value of largest size, and η is |Vxx − Vyy|/|Vzz|. In the methods other than HSE06, b and Vzz are from the principal values whose axes lie nearest to HSE06's. An atom's spin is the net spin, in electrons, of all the space that is nearer to it than to any other atom, so a vacancy's is shared among its neighbours. The parts by angular momentum are those within its PAW sphere, which misses much of a diffuse orbital and can take in some of a neighbour's. Places are in Å from the defect's middle. They and the axes are in the Cartesian frame of the primitive cell below. A small v is a vacancy.", "notes": ["Another state, with S = 3/2, was relaxed too, and in HSE06 lies 0.02 eV above this one, which is too close to tell which is the ground state.", "Spin lies in the d shell of Tc. Except in high-spin d⁵ and octahedral d³, the missing orbital term can change its couplings by up to a factor of three, or even their sign."], "structure_in_HSE06": {"in_words": "One Tc lies on a 4-fold site of Si, with 4 O at 1.85 to 1.86 Å.", "atoms_as_element_x_y_z_spin": ["Tc 0.00 0.00 0.00 0.76", "O -1.02 -0.67 1.38 0.06", "O -0.08 -1.25 -1.36 0.06", "O -0.26 1.61 -0.90 0.05", "O 1.54 0.60 0.87 0.05"]}, "spin_on_all_atoms_by_element": {"HSE06": {"O": 0.23, "Si": 0.02, "Tc": 0.76}, "DD-PBE0": {"O": 0.2, "Si": 0.02, "Tc": 0.78}, "r²SCAN": {"O": 0.23, "Si": 0.02, "Tc": 0.74}, "PBEsol": {"O": 0.27, "Si": 0.03, "Tc": 0.71}}, "isotopes": {"⁹⁹Tc": {"I": "9/2", "γ/2π_MHz/T": 9.629, "Q_barn": -0.129, "natural_abundance_percent": 0.0, "tests_on_radicals": {"with pure d spin": {"all_electron_a_in_HSE06_MHz": -621, "VASP's_error_percent": {"HSE06": 1, "r²SCAN": 2, "PBEsol": 0}}}}, "¹⁷O": {"I": "5/2", "γ/2π_MHz/T": -5.774, "Q_barn": -0.0256, "natural_abundance_percent": 0.038, "tests_on_radicals": {"with s-like spin": {"all_electron_a_in_HSE06_MHz": -275, "VASP's_error_percent": {"HSE06": 3, "r²SCAN": 15, "PBEsol": 6}}, "with pure p spin": {"all_electron_a_in_HSE06_MHz": -58.8, "VASP's_error_percent": {"HSE06": 5, "r²SCAN": 69, "PBEsol": 19}}, "VASP's_error_in_b_in_HSE06_percent": 2}}, "²⁹Si": {"I": "1/2", "γ/2π_MHz/T": -8.465, "natural_abundance_percent": 4.6832, "tests_on_radicals": {"with s-like spin": {"all_electron_a_in_HSE06_MHz": -416, "VASP's_error_percent": {"HSE06": 1, "r²SCAN": -5, "PBEsol": 2}}, "with pure p spin": {"all_electron_a_in_HSE06_MHz": -145, "VASP's_error_percent": {"HSE06": 3, "r²SCAN": -15, "PBEsol": 8}}, "VASP's_error_in_b_in_HSE06_percent": -1}}}, "about_the_shells": "No symmetry was imposed on the runs. The approximate point group has those of the crystal's operations that keep the nearby atoms within 0.07 Å (0.2 Å in a flexible network, if its bonds match), and the main spins and their couplings within 15%, in HSE06 or on a mesh if one was run. Spins and tensors are averaged over it, since the supercell and its k-point often have less symmetry than the defect. Where they split like nuclei by more than that, the group found is too low. A shell is the nuclei of one element that lie about as far from the defect's middle and whose principal values match within about 5% of the largest, by symmetry or by chance. Its values are their mean, and its place, neighbours and axis are those of one of them. Only the defect's own atoms, those with the most spin and the most strongly coupled are given, and none that lies nearly as close to the defect's image in the next cell. The values are for one frozen structure, whose spin can be gathered on fewer atoms than ESR finds. A real centre that hops or tunnels between like distortions shows their average, and one on another of the host's sites may differ.", "approximate_point_group": "C2", "shells": [{"nucleus": "⁹⁹Tc", "count": 1, "role": "the defect's own and the one with the most spin in HSE06", "place_Å": "0.00 0.00 0.00", "neighbours": "4 O at 1.85 to 1.86 Å", "spin_on_each_atom": {"HSE06": 0.755, "DD-PBE0": 0.779, "r²SCAN": 0.744, "PBEsol": 0.707}, "spin_in_its_sphere_in_HSE06": {"s": 0.001, "p": -0.001, "d": 0.747}, "isotropic_a_MHz": {"HSE06": -467, "DD-PBE0": -545, "r²SCAN": -491, "PBEsol": -330}, "core's_part_of_a_in_HSE06_MHz": -79.9, "axial_b_MHz": {"HSE06": -133, "DD-PBE0": -135, "r²SCAN": -120, "PBEsol": -129}, "principal_values_in_HSE06_MHz": [-733, -380, -287], "axis_of_b_in_HSE06": "0.81 -0.47 -0.35", "quadrupole_coupling_eQVzz/h_MHz": {"HSE06": -8.01, "DD-PBE0": -6.77, "r²SCAN": -7.67, "PBEsol": -9.97}, "η_in_HSE06": 0.0}, {"nucleus": "¹⁷O", "count": 2, "place_Å": "-0.26 1.61 -0.90", "from_the_nearest_atom_with_the_most_spin_Å": 1.86, "neighbours": "1 Si at 1.62 Å and 1 Tc at 1.86 Å", "spin_on_each_atom": {"HSE06": 0.054, "DD-PBE0": 0.049, "r²SCAN": 0.051, "PBEsol": 0.066}, "spin_in_its_sphere_in_HSE06": {"s": 0.001, "p": 0.031}, "isotropic_a_MHz": {"HSE06": -4.75, "DD-PBE0": -5.35, "r²SCAN": -9.81, "PBEsol": -3.22}, "core's_part_of_a_in_HSE06_MHz": 5.64, "axial_b_MHz": {"HSE06": -10.7, "DD-PBE0": -10.4, "r²SCAN": -11.6, "PBEsol": -10.9}, "principal_values_in_HSE06_MHz": [-26.2, 9.24, 2.76], "axis_of_b_in_HSE06": "0.37 0.68 0.63", "quadrupole_coupling_eQVzz/h_MHz": {"HSE06": -5.08, "DD-PBE0": -5.15, "r²SCAN": -4.9, "PBEsol": -4.81}, "η_in_HSE06": 0.45}, {"nucleus": "²⁹Si", "count": 2, "place_Å": "-1.45 2.07 -1.89", "from_the_nearest_atom_with_the_most_spin_Å": 3.16, "neighbours": "4 O at 1.61 to 1.62 Å", "spin_on_each_atom": {"HSE06": 0.005, "DD-PBE0": 0.005, "r²SCAN": 0.006, "PBEsol": 0.007}, "spin_in_its_sphere_in_HSE06": {"s": 0.002, "p": 0.003, "d": 0.001}, "isotropic_a_MHz": {"HSE06": -19.2, "DD-PBE0": -17.1, "r²SCAN": -22.2, "PBEsol": -23.5}, "axial_b_MHz": {"HSE06": -1.74, "DD-PBE0": -1.66, "r²SCAN": -1.79, "PBEsol": -1.89}, "principal_values_in_HSE06_MHz": [-22.6, -17.5, -17.3], "axis_of_b_in_HSE06": "-0.61 0.66 -0.44"}, {"nucleus": "¹⁷O", "count": 2, "place_Å": "-0.08 -1.25 -1.36", "from_the_nearest_atom_with_the_most_spin_Å": 1.85, "neighbours": "1 Si at 1.62 Å and 1 Tc at 1.85 Å", "spin_on_each_atom": {"HSE06": 0.056, "DD-PBE0": 0.052, "r²SCAN": 0.064, "PBEsol": 0.062}, "spin_in_its_sphere_in_HSE06": {"p": 0.034}, "isotropic_a_MHz": {"HSE06": -1.3, "DD-PBE0": -2.45, "r²SCAN": -6.28, "PBEsol": 1.06}, "core's_part_of_a_in_HSE06_MHz": 6.42, "axial_b_MHz": {"HSE06": -9.88, "DD-PBE0": -9.68, "r²SCAN": -9.23, "PBEsol": -9.92}, "principal_values_in_HSE06_MHz": [-21.1, 9.95, 7.21], "axis_of_b_in_HSE06": "-0.09 -0.66 0.75", "quadrupole_coupling_eQVzz/h_MHz": {"HSE06": -4.28, "DD-PBE0": -4.4, "r²SCAN": -4.06, "PBEsol": -3.92}, "η_in_HSE06": 0.39}, {"nucleus": "²⁹Si", "count": 2, "place_Å": "1.00 -2.35 -1.86", "from_the_nearest_atom_with_the_most_spin_Å": 3.16, "neighbours": "4 O at 1.60 to 1.62 Å", "spin_on_each_atom": {"HSE06": 0.004, "DD-PBE0": 0.003, "r²SCAN": 0.004, "PBEsol": 0.005}, "spin_in_its_sphere_in_HSE06": {"p": 0.001, "d": 0.002}, "isotropic_a_MHz": {"HSE06": -1.04, "DD-PBE0": -0.21, "r²SCAN": -1.3, "PBEsol": -2.93}, "axial_b_MHz": {"HSE06": -0.71, "DD-PBE0": -0.67, "r²SCAN": -0.75, "PBEsol": -0.81}, "principal_values_in_HSE06_MHz": [-2.45, -0.67, 0.01], "axis_of_b_in_HSE06": "-0.48 0.32 0.82"}, {"nucleus": "¹⁷O", "count": 2, "place_Å": "-3.43 0.22 0.66", "from_the_nearest_atom_with_the_most_spin_Å": 3.5, "neighbours": "2 Si at 1.62 Å", "spin_on_each_atom": {"HSE06": 0.0, "DD-PBE0": 0.0, "r²SCAN": 0.0, "PBEsol": 0.001}, "spin_in_its_sphere_in_HSE06": {"p": 0.001}, "isotropic_a_MHz": {"HSE06": -0.57, "DD-PBE0": -0.44, "r²SCAN": -0.33, "PBEsol": -0.86}, "core's_part_of_a_in_HSE06_MHz": 0.09, "axial_b_MHz": {"HSE06": -0.3, "DD-PBE0": -0.28, "r²SCAN": -0.33, "PBEsol": -0.35}, "principal_values_in_HSE06_MHz": [-1.17, -0.32, -0.22], "axis_of_b_in_HSE06": "0.89 -0.45 -0.07", "quadrupole_coupling_eQVzz/h_MHz": {"HSE06": -5.39, "DD-PBE0": -5.48, "r²SCAN": -5.15, "PBEsol": -5.13}, "η_in_HSE06": 0.25}, {"nucleus": "¹⁷O", "count": 2, "place_Å": "1.96 -1.69 -2.99", "from_the_nearest_atom_with_the_most_spin_Å": 3.95, "neighbours": "2 Si at 1.61 Å", "spin_on_each_atom": {"HSE06": 0.001, "DD-PBE0": 0.001, "r²SCAN": 0.002, "PBEsol": 0.002}, "spin_in_its_sphere_in_HSE06": {"p": 0.001}, "isotropic_a_MHz": {"HSE06": -0.43, "DD-PBE0": -0.38, "r²SCAN": -0.66, "PBEsol": -0.55}, "core's_part_of_a_in_HSE06_MHz": 0.17, "axial_b_MHz": {"HSE06": -0.35, "DD-PBE0": -0.32, "r²SCAN": -0.41, "PBEsol": -0.4}, "principal_values_in_HSE06_MHz": [-1.12, -0.12, -0.05], "axis_of_b_in_HSE06": "0.75 -0.46 -0.48", "quadrupole_coupling_eQVzz/h_MHz": {"HSE06": -5.38, "DD-PBE0": -5.47, "r²SCAN": -5.13, "PBEsol": -5.1}, "η_in_HSE06": 0.25}, {"nucleus": "¹⁷O", "count": 2, "place_Å": "-2.35 0.82 -2.37", "from_the_nearest_atom_with_the_most_spin_Å": 3.44, "neighbours": "2 Si at 1.61 to 1.62 Å", "spin_on_each_atom": {"HSE06": 0.0, "DD-PBE0": 0.0, "r²SCAN": 0.0, "PBEsol": 0.001}, "isotropic_a_MHz": {"HSE06": -0.3, "DD-PBE0": -0.05, "r²SCAN": -0.4, "PBEsol": -0.8}, "core's_part_of_a_in_HSE06_MHz": 0.04, "axial_b_MHz": {"HSE06": -0.27, "DD-PBE0": -0.23, "r²SCAN": -0.28, "PBEsol": -0.34}, "principal_values_in_HSE06_MHz": [-0.84, -0.1, 0.04], "axis_of_b_in_HSE06": "0.87 0.08 0.48", "quadrupole_coupling_eQVzz/h_MHz": {"HSE06": -5.33, "DD-PBE0": -5.42, "r²SCAN": -5.1, "PBEsol": -5.06}, "η_in_HSE06": 0.21}], "agreement_between_methods": {"about": "Each is against HSE06. The overlap is 1 − Σ|s − s′|/Σ(|s| + |s′|) over all atoms, and is 1 where their spins are the same. The counts and the mean are over the shells above that have a principal value of 5 MHz or more in HSE06, and the mean is of the changes' sizes, in the principal value whose axis lies nearest to that of HSE06's largest.", "DD-PBE0": {"overlap_of_the_atoms'_spins": 0.98, "shells_with_the_same_sign_of_a": "4 of 4", "same_strongest_shell": true, "mean_change_in_the_largest_principal_value_percent": 6}, "r²SCAN": {"overlap_of_the_atoms'_spins": 0.98, "shells_with_the_same_sign_of_a": "4 of 4", "same_strongest_shell": true, "mean_change_in_the_largest_principal_value_percent": 14}, "PBEsol": {"overlap_of_the_atoms'_spins": 0.95, "shells_with_the_same_sign_of_a": "3 of 4", "same_strongest_shell": true, "mean_change_in_the_largest_principal_value_percent": 14}}, "host_crystal": {"space_group": "P3_221", "primitive_cell_Å": ["4.9192 0.0000 0.0000", "-2.4596 4.2602 0.0000", "0.0000 0.0000 5.4160"], "supercell_matrix": [[-2, 1, 0], [-2, -3, 0], [2, 1, 2]], "nearest_image_Å": 13}, "run_times": ["a rough start in PBEsol or PBEsol+U, an HSE06 relaxation, and the couplings in HSE06 and then in the three other methods, in VASP (144 atoms): 6,260 s on 16 vCPUs (AMD EPYC).", "a rough start in PBEsol or PBEsol+U and an HSE06 relaxation of the other state, in VASP (144 atoms): 4,364 s on 16 vCPUs (Intel Xeon)."]}